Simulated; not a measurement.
{"formula": "Ir3PdAl4", "space_group": "P4/mmm", "property": "orbital make-up of the electronic states", "method": {"name": "r²SCAN, with Löwdin's projections of the states", "program": "our DFT code", "known_error": "In our tests on 61 crystals, our DFT code and VASP agreed within 0.05 eV on a centre and 1 point on a share nine times in ten, but another choice of orbitals often changes a share by 10 to 60% of itself, and typically moves a centre by 0.1 eV, or by 0.3 for an early metal's d and 0.7 for a metal's p."}, "notes": ["Our DFT code projects the states on free atoms' orbitals, made orthogonal by Löwdin's method, and our own script averages over energy, so counts and shares are approximate.", "A shell's centre is the mean energy of the middle 80% of its filled states, over all its element's atoms, and its marks are the means around their 10% and 90% points. Its count includes its share of the bonds, so a formally empty shell has one too.", "Energies are from the Fermi level, and states are counted down to −12 eV, or −17 for Al 3p. A shell may have gaps between its marks, so its centre is a mean and needn't be a level. Weight in a distant band can pull a mark far out, and the centre too.", "Densities of states are of both spins, and are converged to about 5%, except beside narrow peaks and in dips. Those at the Fermi level are averaged over about 0.1 eV, so beside a steep edge they take in its tail.", "The rest of the states lies in shells that aren't named, such as most elements' outer s, or in no orbital, as between the atoms. Most metals' empty p shells aren't projected on, so their neighbours' counts and shares take in part of that weight.", "These states are calculated without spin–orbit coupling, which would split Ir 5d."], "values": {"filled_shells": {"Ir 5d": {"electrons_per_atom": 8.2, "centre_eV": -3.95, "lower_mark_eV": -6.7, "upper_mark_eV": -2.0}, "Pd 4d": {"electrons_per_atom": 9.3, "centre_eV": -4.6, "lower_mark_eV": -6.7, "upper_mark_eV": -2.5}, "Al 3p": {"electrons_per_atom": 2.1, "centre_eV": -5.41, "lower_mark_eV": -9.2, "upper_mark_eV": -1.9}}, "states_at_the_fermi_level_per_eV_per_atom": 0.27, "mean_states_per_eV_per_atom_in_ranges_from_the_fermi_level": {"−1.5 to 0 eV": 0.2, "−0.3 to 0 eV": 0.29, "0 to 0.3 eV": 0.38, "0 to 1.5 eV": 0.39}, "shares_at_the_fermi_level_percent": {"Ir 5d": 46, "Al 3p": 27, "Pd 4d": 13, "the rest": 14}, "states_at_the_fermi_level_per_eV_per_atom_of_its_element": {"Ir 5d": 0.34, "Pd 4d": 0.29, "Al 3p": 0.15}}, "structure": {"cell": {"a": 4.277, "c": 5.95}, "sites": [["Ir", "1a", 0, 0, 0], ["Ir", "1b", 0, 0, 0.5], ["Ir", "1c", 0.5, 0.5, 0], ["Pd", "1d", 0.5, 0.5, 0.5], ["Al", "4i", 0, 0.5, 0.2504]], "relaxed_in": "r²SCAN", "starting_structure": "a calculated one from the Alexandria database"}, "ground_state": {"method": "r²SCAN", "program": "our DFT code", "energy_above_hull_meV_per_atom": 38, "magnetic_order": "none"}, "notes_on_the_results": {"notes": ["Within 1.5 eV of the Fermi level the density of states, per eV and atom and averaged over about 0.1 eV, is highest (0.55) at +0.35 eV. It stays above half of that from −0.03 to +1.38 eV. Within 1.5 eV of the Fermi level it is lowest (0.15) at −1.00 eV."]}, "run_times": {"this_property": ["Our DFT code, r²SCAN single point with density of states (8 atoms, 384 k-points, 2,475-point k-mesh for the density of states): 30 s on 4 vCPUs (AMD EPYC)."]}}